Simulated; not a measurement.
{"formula": "TmMo2O7F", "space_group": "P2/c", "property": "orbital make-up of the electronic states", "method": {"name": "r²SCAN, with Löwdin's projections of the states", "program": "our DFT code", "known_error": "In our tests on 61 crystals, our DFT code and VASP agreed within 0.05 eV on a centre and 1 point on a share nine times in ten, but another choice of orbitals often changes a share by 10 to 60% of itself, and typically moves a centre by 0.1 eV, or by 0.3 for an early metal's d and 0.7 for a metal's p."}, "notes": ["Our DFT code projects the states on free atoms' orbitals, made orthogonal by Löwdin's method, and our own script averages over energy, so counts and shares are approximate.", "A shell's centre is the mean energy of the middle 80% of its filled states, over all its element's atoms, and its marks are the means around their 10% and 90% points. Its count includes its share of the bonds, so a formally empty shell has one too.", "What a shell has below the lowest energy that is counted, as in the 2s bands of N, O and F, is left out, so its count can be short.", "Energies are from the valence-band top, and states are counted down to −12 eV. A shell may have gaps between its marks, so its centre is a mean and needn't be a level. Weight in a distant band can pull a mark far out, and the centre too.", "The shares of the highest filled and the lowest empty state are means over any states that are degenerate with them. Those within 0.3 eV can differ, since a flatter band nearby can outweigh that state.", "The rest of the states lies in shells that aren't named, such as most elements' outer s, or in no orbital, as between the atoms. Most metals' empty p shells aren't projected on, so their neighbours' counts and shares take in part of that weight.", "The d shell of Tm is wide enough to take in part of the neighbours' states, so its weight in the filled states can be too high.", "The remaining notes are on the crystal's structure and ground state.", "Tm is calculated as trivalent, with its 4f electrons held in the core, so their moment and levels are left out. Its PAW file is pslibrary's, regenerated with an added f projector that was set by agreement with VASP.", "Tm's empty 4f level may really lie below the conduction band, and narrow the gap.", "The gap in r²SCAN is usually too narrow, unless a real 4f level lies inside it."], "structure": {"cell": {"a": 4.211, "b": 6.498, "c": 11.312, "beta": 90.44}, "sites": [["Tm", "2e", 0, 0.2069, 0.25], ["Mo", "4g", 0.0978, 0.3264, 0.5938], ["O", "2e", 0, 0.5614, 0.25], ["O", "4g", 0.0007, 0.3488, 0.0663], ["O", "4g", 0.0174, 0.0715, 0.6292], ["O", "4g", 0.4976, 0.3397, 0.9033], ["F", "2f", 0.5, 0.206, 0.25]], "relaxed_in": "r²SCAN", "starting_structure": "a calculated one from the Open Quantum Materials Database"}, "values": {"filled_shells": {"Tm 5d": {"electrons_per_atom": 1.0, "centre_eV": -3.28, "lower_mark_eV": -4.9, "upper_mark_eV": -1.2}, "Mo 4d": {"electrons_per_atom": 3.3, "centre_eV": -3.87, "lower_mark_eV": -5.1, "upper_mark_eV": -2.3}, "O 2p": {"electrons_per_atom": 4.7, "centre_eV": -2.16, "lower_mark_eV": -4.7, "upper_mark_eV": -0.5}, "F 2p": {"electrons_per_atom": 5.5, "centre_eV": -3.05, "lower_mark_eV": -4.3, "upper_mark_eV": -2.5}}, "shares_within_0.3_eV_of_the_valence_band_top_percent": {"O 2p": 98, "F 2p": 1, "the rest": 1}, "shares_within_0.3_eV_of_the_conduction_band_bottom_percent": {"Mo 4d": 64, "O 2p": 27, "Tm 5d": 3, "the rest": 6}, "shares_of_the_highest_filled_state_percent": {"O 2p": 99, "the rest": 1}, "shares_of_the_lowest_empty_state_percent": {"Mo 4d": 64, "O 2p": 29, "Tm 5d": 2, "the rest": 5}}, "ground_state": {"method": "r²SCAN", "program": "our DFT code", "energy_above_hull_meV_per_atom": 0, "magnetic_order_without_4f_moments": "none"}, "run_times": {"this_property": ["Our DFT code, r²SCAN single point with density of states (22 atoms, 72 k-points, 585-point k-mesh for the density of states): 54 s on 16 vCPUs (Intel Xeon)."]}}